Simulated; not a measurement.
{"formula": "Cs4NaU3O12", "space_group": "Im-3m", "property": "Bader charges", "method": {"name": "r²SCAN, with Bader's analysis of the density", "program": "our DFT code", "known_error": "In our tests on over 100 crystals, our DFT code's and VASP's mean charges of an element differed by 0.01 e in the median, and by about 0.3 e at most, in perchlorates, where our DFT code's match a calculation with all the electrons."}, "notes": ["Sites are numbered by element in the order of the structure's list, and are given only where an element's atoms differ by 0.05 e or more.", "A Bader charge is not an oxidation state: in a salt it's usually smaller, and in an alloy it also counts how the atoms share the space.", "Our own script averages the atoms' charges, and gives any maximum of the density on a bond between two like atoms of a non-metal or metalloid to those atoms.", "Electrons between the atoms, as in an electride, count as an atom's unless the density has a maximum there.", "The values leave out spin–orbit coupling.", "The remaining notes are on the crystal's structure and ground state.", "Without a U, r²SCAN can turn an insulating oxide or halide with moments into a metal.", "r²SCAN can give a metal moments that are too large, or that the real one lacks, and can choose the wrong order."], "caution": "The crystal's structure or ground state is in some doubt; see the notes after the results.", "structure": {"cell": {"a": 8.908}, "sites": [["Cs", "8c", 0.25, 0.25, 0.25], ["Na", "2a", 0, 0, 0], ["U", "6b", 0, 0.5, 0.5], ["O", "12d", 0.25, 0, 0.5], ["O", "12e", 0.2885, 0, 0]], "relaxed_in": "r²SCAN", "starting_structure": "a calculated one from the Alexandria database"}, "values": {"mean_charges_e": {"Cs": 0.86, "Na": 0.91, "U": 2.97, "O": -1.1}, "charges_of_unlike_sites_e": {"O1": -1.15, "O2": -1.06}, "mean_basin_volumes_Å3": {"Cs": 29.8, "Na": 9.7, "U": 14.3, "O": 15.1}}, "ground_state": {"method": "r²SCAN", "program": "our DFT code", "energy_above_hull_meV_per_atom": 41, "magnetic_order": "ferromagnetic"}, "notes_on_the_results": {"notes": ["The remaining notes are on the crystal's structure and ground state.", "The ground state's Fermi level lies less than 0.1 eV below a gap of about 2.2 eV, with 1 hole between them for every 20 atoms. A functional without exact exchange, or a high symmetry, can spread out a carrier that the real crystal traps.", "The moments vanish in a run with spin–orbit coupling, so the magnetic order that is given may exist only without it."]}, "run_times": {"this_property": ["Our DFT code, r²SCAN single point with Bader charges (20 atoms, 7×7×7 k-mesh, spin-polarised): 46 s on 16 vCPUs (Intel Xeon)."]}}